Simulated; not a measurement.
{"title": "On bare monoclinic ZrO₂(-111), SF₄ hands one F to one Zr atom, while the rest of it bonds to an O atom", "sort": "barrier of a ligand's transfer to an oxide", "process": "A model of a step in thermal atomic layer etching. Materials and reagents are varied systematically, so this pair needn't be a known or workable etch.", "equation": "O* + SF₄ → O–SF₃* + F*", "notation": "A star marks what is bound to the surface. Each gas is the one written molecule, though some would condense or form dimers, as those of Al and Ga do strongly.", "surface": "bare monoclinic ZrO₂(-111). The reacting atom is one of the top Zr atoms, chosen for its low coordination. It starts with 6 O as neighbours. Only paths that hand the ligand to that atom were searched.", "series": [{"series": "On oxides, SF₄ hands one F to a metal atom, while the rest of it bonds to an O atom", "what_changes": "the surface", "here": "bare monoclinic ZrO₂(-111)"}, {"series": "On bare monoclinic ZrO₂(-111), a reagent hands one F to one Zr atom, while the rest of it bonds to an O atom", "what_changes": "the reagent", "here": "SF₄"}, {"series": "On bare monoclinic ZrO₂(-111), MF₄ hands one F to one Zr atom, while the rest of it bonds to an O atom", "what_changes": "the central atom M", "here": "S"}], "method": {"slab": "The slab was cut from the bulk crystal, with 3 trilayers, of which the lowest is held. Its back is bare and relaxed. For this record DFT relaxed all but the 36 held atoms of the slab's 108 (Zr₃₆O₇₂), in a periodic cell of 11.97 by 12.18 Å at 114° (1.33 nm²) that is 25 Å high.", "dft": "Plane-wave PAW DFT, with a cutoff of 570 eV (around which the plane waves fade out), the Γ point alone, Gaussian smearing of 0.02 eV and a dipole correction. Each gas is one molecule in a box, at the same cutoff. Structures were converged on r²SCAN+rVV10's own forces, to 0.03 eV/Å unless a doubt says otherwise, by our optimiser, in which a learned potential only chooses the next point. Each energy is then a single point with a search for lower electronic states, magnetic ones included. The values in HSE06-D3(BJ), rev-vdW-DF2, RPBE and ωB97M-V are such single points on r²SCAN+rVV10's structures, and not those methods' own minima or saddles. RPBE has no dispersion term, so can put a state that dispersion binds, as it does a large adsorbed molecule, far too high.", "search": "Paths were searched with the potential PET-MAD (PET-MAD-S 1.6, learned from r²SCAN without spin), with D3(BJ) added. From 32 choices of reacting atoms it relaxed 195 poses with the bonds half made, tried to climb from 33 of them to saddles, and drove the bonds from 20 other starts, and found 7 paths, repeats included. The choices were of these sorts: S goes to a bridging O of the same Zr atom; S goes to a bridging O that isn't bonded to that Zr atom. One of the lowest paths was then tried in DFT. A lower path, or another reaction altogether, may exist. Any barrier between the gas and the path's start wasn't searched for in DFT.", "zero_point_terms": "They are harmonic, from the vibrations of 13 atoms at and around the reacting bonds, with all the others held."}, "known_errors": ["This sort of step hasn't been checked against measurements on surfaces.", "A search with twice the effort and another seed led DFT to a highest saddle or a product over 0.1 eV lower in 8 of 28 repeated cases (by up to 1.19 eV), and to another sort of outcome in 3. On bare oxides alone, it found a lower one in 4 of 7. A finer k-mesh changed 14 cases' energies by 0.003 eV on average (0.4% of their mean size), and by at most 0.01.", "Molecules and crystals passed our check of the changes between like cases, against measured or tabulated enthalpies, which include the vibrations that these energies lack. r²SCAN+rVV10's mean errors, with their shares of the enthalpies' mean size, were 0.17 eV (5%) for 19 sublimations of halides, 0.10 eV (9%) for 13 gaseous dimers and adducts, 0.31 eV (33%) for 9 gas reactions that each exchange two to four F for Cl (half of it from InF₃ alone) and 0.33 eV (35%) for 4 reactions that form gaseous acetylacetonates. In the first two groups its values mostly lie above the enthalpies. On r²SCAN+rVV10's structures the four shares were 4, 8, 50 and 52% in HSE06-D3(BJ); 11, 10, 39 and 46% in rev-vdW-DF2; 43, 42, 41 and 53% in RPBE; 4, 5, 35 and 24% in ωB97M-V.", "Energies are electronic ones, extrapolated to no smearing, with no zero-point, thermal or entropy terms and no spin–orbit coupling. They hold for this slab and coverage, and the slab's size wasn't varied for this case.", "Products in which the halogen has also taken the site of one of the surface's O weren't sought, so the series leave out the few that turned up. "], "reacting_bonds": {"site_and_mechanism": "S goes to a bridging O of the same Zr atom", "bonds_to_form": ["F110–Zr99", "S109–O106"], "bonds_to_break": ["S109–F110"], "bonds_free_to_break_or_stay": ["O106–Zr99"]}, "outcome": "No barrier was found along this path. DFT followed it downhill to the reacted state. It starts 0.30 eV below the reactants apart, with the gas's nearest atom 3.3 Å from one of the surface's. The gas can also stay whole, as the adsorbed complex, and the barrier from that is unknown.", "values": [{"quantity": "barrier from the path's start to its end", "definition": "No saddle was found, in r²SCAN+rVV10. The other methods didn't test that.", "eV": {"r²SCAN+rVV10": 0.0}}, {"quantity": "adsorption energy", "definition": "The energy of the adsorbed complex less that of the reactants apart. It's negative where the gas binds, before it reacts. Only places near the reacting sites were searched.", "eV": {"r²SCAN+rVV10": -0.93, "HSE06-D3(BJ)": -0.77, "rev-vdW-DF2": -0.78, "RPBE": 0.12, "ωB97M-V": -0.83}, "agreement": "The slab's 4 methods with dispersion agree on the sign, and span 0.16 eV, or 17% of r²SCAN+rVV10's value. RPBE, without dispersion, has the opposite sign to r²SCAN+rVV10.", "zero_point_term_to_add_eV": {"r²SCAN+rVV10": 0.02}}, {"quantity": "reaction energy", "definition": "The energy of the path's end less that of the reactants apart. It's negative where the step releases energy. The product is the minimum in which this path ends, and may not be the lowest.", "eV": {"r²SCAN+rVV10": -1.85, "HSE06-D3(BJ)": -1.86, "rev-vdW-DF2": -1.59, "RPBE": -0.8, "ωB97M-V": -1.88}, "agreement": "The slab's 4 methods with dispersion agree on the sign, and span 0.29 eV, or 16% of r²SCAN+rVV10's value. RPBE, without dispersion, has the same sign as r²SCAN+rVV10.", "zero_point_term_to_add_eV": {"r²SCAN+rVV10": 0.02}}, {"quantity": "reaction energy to the lowest product found", "definition": "The same equation's energy, to a product that DFT relaxed from a given start, which came from a separate calculation of this gas's adsorption anywhere on this face. No path to that product is given. This case's series take this value. Its route or site: S goes to a bridging O of the same Zr atom. In it Zr99 is bonded to O96, O106, O75, O105, O78, F113, O102 and S109; O102 is bonded to S109, Zr92, Zr99 and Zr89; S109 is bonded to O102, F110, F113, F112, Zr99 and Zr92; F111 is bonded to Zr89. In that product the ligand is mainly on another metal atom than the reacting one.", "eV": {"r²SCAN+rVV10": -3.04, "HSE06-D3(BJ)": -2.97, "rev-vdW-DF2": -2.66, "RPBE": -1.55, "ωB97M-V": -3.02}, "agreement": "The slab's 4 methods with dispersion agree on the sign, and span 0.38 eV, or 12% of r²SCAN+rVV10's value. RPBE, without dispersion, has the same sign as r²SCAN+rVV10."}], "states": {"about": "All of these are r²SCAN+rVV10's, unless a key names another method. An atom's number is its place in the cell, and a bonded neighbour is any atom within about 1.3 times the sum of the covalent radii, which at a saddle can be a mere contact. Energies count from the surface before the step, with any arriving gas far away. A slab's gap and edges are those of the whole thin slab at its k-points, surface states and underside included, so they aren't the material's own. Where a molecule has no bound empty level, its LUMO is a state of its box. The dipole is the whole cell's, and is positive where its positive end is on top.", "in_order": [{"state": "the surface before the step", "is": "a minimum", "lengths_Å": {"O106–Zr99": 1.98}, "bonded_neighbours_Å": {"Zr99": "O106 1.98, O75 2.00, O96 2.13, O78 2.26, O105 2.27, O102 2.28", "O106": "Zr82 1.98, Zr99 1.98"}, "bader_charges_e": {"Zr99": 2.65, "O106": -1.21}, "gap_eV": {"r²SCAN+rVV10": 4.17, "HSE06-D3(BJ)": 5.26}, "band_edges_from_the_vacuum_eV": {"r²SCAN+rVV10": {"highest_filled": -6.88, "lowest_empty": -2.71}, "HSE06-D3(BJ)": {"highest_filled": -7.57, "lowest_empty": -2.31}}, "dipole_e_Å": 0.0}, {"state": "the arriving gas", "is": "a molecule of SF₄", "lengths_Å": {"S109–F110": 1.66}, "bonded_neighbours_Å": {"S109": "F112 1.56, F113 1.56, F111 1.66, F110 1.66", "F110": "S109 1.66"}, "bader_charges_e": {"S109": 2.69, "F110": -0.66}, "homo_lumo_gap_eV": {"r²SCAN+rVV10": 5.68, "HSE06-D3(BJ)": 7.03}}, {"state": "the adsorbed complex", "is": "a minimum off the path, the lowest that was found with the gas whole, which may lie at another site", "energy_eV": -0.93, "lengths_Å": {"S109–F110": 1.93, "F110–Zr91": 2.2, "S109–O87": 2.37}, "bonded_neighbours_Å": {"O87": "Zr84 2.14, Zr89 2.17, Zr91 2.23", "Zr91": "O103 2.06, O70 2.10, O94 2.15, O79 2.22, O87 2.23, O101 2.30, F110 2.20", "S109": "F112 1.57, F113 1.59, F111 1.61, F110 1.93", "F110": "S109 1.93, Zr91 2.20"}, "bader_charges_e": {"O87": -1.3, "Zr91": 2.69, "S109": 2.57, "F110": -0.67, "sum over the atoms from the gas": -0.13}, "gap_eV": {"r²SCAN+rVV10": 3.63, "HSE06-D3(BJ)": 4.75}, "dipole_e_Å": 0.02, "other_bonds_since_the_reactants": "Zr91–F110 formed"}, {"state": "the path's start", "is": "no minimum, but the point from which DFT's free relaxation began, as the potential's search placed it", "energy_eV": -0.3, "lengths_Å": {"F110–Zr99": 3.58, "S109–O106": 3.39, "S109–F110": 1.68, "O106–Zr99": 1.99}}, {"state": "the path's end", "is": "a minimum", "energy_eV": -1.85, "lengths_Å": {"F110–Zr99": 1.96, "S109–O106": 1.68, "S109–F110": 2.61, "O106–Zr99": 2.29}, "bonded_neighbours_Å": {"Zr99": "F110 1.96, O96 2.11, O75 2.16, O78 2.18, O105 2.20, O106 2.29, O102 2.33", "O106": "S109 1.68, Zr82 2.16, Zr99 2.29", "S109": "F111 1.59, F113 1.59, F112 1.71, O106 1.68", "F110": "Zr99 1.96"}, "bader_charges_e": {"Zr99": 2.73, "O106": -1.27, "S109": 2.56, "F110": -0.71, "sum over the atoms from the gas": -0.2}, "gap_eV": {"r²SCAN+rVV10": 4.14, "HSE06-D3(BJ)": 5.25}, "dipole_e_Å": -0.63}]}, "structures": {"about": "Positions in Å of the reacting groups and the atoms that hold them, with the vacuum along +z. The minima and saddles are r²SCAN+rVV10's. The slab is periodic in its plane, so two bonded atoms may be printed a cell apart.", "the path's start": "O75 -0.26 2.80 12.34; O78 -3.07 3.64 12.66; Zr82 1.43 1.84 13.39; O96 0.12 5.24 13.91; Zr99 -1.19 3.55 13.94; O102 -2.41 1.67 14.28; O105 -2.34 5.45 14.36; O106 0.36 2.67 14.84; S109 0.67 4.02 17.93; F110 -0.91 4.28 17.43; F111 2.15 3.71 18.62; F112 0.33 4.87 19.20; F113 0.22 2.61 18.40", "the path's end": "O75 -0.24 2.69 12.42; O78 -3.05 3.65 12.71; Zr82 1.50 1.75 13.25; O96 0.10 5.19 13.90; Zr99 -1.32 3.63 14.03; O102 -2.40 1.57 14.16; O105 -2.36 5.55 14.28; O106 0.50 2.60 14.97; S109 0.41 2.35 16.63; F110 -1.82 3.53 15.92; F111 1.80 1.59 16.58; F112 0.36 1.92 18.28; F113 -0.54 1.10 16.40"}, "run_times": ["search for a molecule's low forms with the learned potential OrbMol-v2 (5 atoms): 15 s on 8 vCPUs (AMD EPYC).", "search for the step's paths with the learned potential PET-MAD and D3(BJ) (113 atoms): 5,729 s on 16 vCPUs (AMD EPYC).", "r²SCAN+rVV10 relaxation, with the learned potential PET-MAD choosing the steps, 8 runs (108 to 113 atoms): 52 to 140 s each on 16 vCPUs (AMD EPYC, AMD EPYC 9755, Intel Xeon).", "r²SCAN+rVV10 single point, with a search for lower electronic states, 10 runs (108 to 113 atoms): 79 to 691 s each on 16 vCPUs (AMD EPYC, AMD EPYC 9755, Intel Xeon).", "r²SCAN+rVV10 relaxation of a molecule in the DFT code, with the learned potential PET-MAD choosing the steps (5 atoms): 18 s on 8 vCPUs (AMD EPYC).", "r²SCAN+rVV10 single point of a molecule in the DFT code, with a search for lower electronic states (5 atoms): 20 s on 8 vCPUs (AMD EPYC).", "r²SCAN+rVV10 search for saddles and their ends in the DFT code, with the learned potential PET-MAD choosing the steps (113 atoms): 152 s on 16 vCPUs (AMD EPYC).", "search for the lowest product with the learned potential PET-MAD and D3(BJ) (113 atoms): 480 s on 16 vCPUs (AMD EPYC).", "rev-vdW-DF2 single point, with a search for lower electronic states, 3 runs (108 to 113 atoms): 53 to 89 s each on 16 vCPUs (AMD EPYC, AMD EPYC 9755, Intel Xeon).", "RPBE single point, with a search for lower electronic states, 3 runs (108 to 113 atoms): 37 to 79 s each on 16 vCPUs (AMD EPYC, AMD EPYC 9755, Intel Xeon).", "HSE06-D3(BJ) single point, with a search for lower electronic states (113 atoms): 327 s on 16 vCPUs (AMD EPYC).", "ωB97M-V single point, with a search for lower electronic states (113 atoms): 3,120 s on 16 vCPUs (Intel Xeon).", "rev-vdW-DF2 single point of a molecule in the DFT code, with a search for lower electronic states (5 atoms): 12 s on 8 vCPUs (AMD EPYC).", "RPBE single point of a molecule in the DFT code, with a search for lower electronic states (5 atoms): 6 s on 8 vCPUs (AMD EPYC).", "HSE06-D3(BJ) single point of a molecule in the DFT code, with a search for lower electronic states (5 atoms): 25 s on 8 vCPUs (AMD EPYC).", "ωB97M-V single point of a molecule in the DFT code, with a search for lower electronic states (5 atoms): 76 s on 8 vCPUs (AMD EPYC).", "HSE06-D3(BJ) single point, with a search for lower electronic states (108 atoms): 22 s on one H200.", "ωB97M-V single point, with a search for lower electronic states (108 atoms): 36 s on one H200.", "rev-vdW-DF2 single points on 2 structures in the DFT code, with a search for lower electronic states (113 atoms): 145 s on 16 vCPUs (Intel Xeon).", "RPBE single points on 2 structures in the DFT code, with a search for lower electronic states (113 atoms): 102 s on 16 vCPUs (AMD EPYC).", "HSE06-D3(BJ) single points on 2 structures in the DFT code, with a search for lower electronic states (113 atoms): 31 s on one H200.", "ωB97M-V single points on 2 structures in the DFT code, with a search for lower electronic states (113 atoms): 104 s on one H200.", "r²SCAN+rVV10 force constants by finite differences in the DFT code, 3 runs (108 to 113 atoms): 537 to 662 s each on 16 vCPUs (AMD EPYC).", "r²SCAN+rVV10 force constants by finite differences in the DFT code (5 atoms): 120 s on 8 vCPUs (AMD EPYC).", "HSE06-D3(BJ) single point, with a search for lower electronic states (113 atoms): 19 s on one H100.", "ωB97M-V single point, with a search for lower electronic states (113 atoms): 55 s on one H100."]}